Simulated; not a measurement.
{"formula": "Sr2MnO4", "space_group": "I4/mmm", "property": "lattice thermal conductivity", "of": {"temperature_K": 300}, "method": {"name": "the phonons' Boltzmann equation with three-phonon, four-phonon and isotope scattering but none by spins, and wave-like tunnelling between branches, on forces from r²SCAN+U", "program": "The DFT code, phono3py 4.13 and FourPhonon 1.3, with our own scripts for the force constants", "known_error": "In our test of r²SCAN near 300 K on 44 crystals that are bonded in three dimensions, it lay typically 13% above single crystals' measured values and 50% above polycrystals', and one in ten was off by a factor of 2. None of those was a metal or a magnet, or held hydrogen."}, "notes": ["The crystal is taken as perfectly ordered, and any mixing of its elements on one kind of site, as in a solid solution, would usually lower the conductivity, and greatly if their masses differ widely.", "The conductivity is a mean over directions, for the perfect lattice as it is at 0 K, whether or not that survives to this temperature.", "The force constants were fitted to the forces in 50 randomly displaced supercells, with Born charges found by perturbation theory with PBEsol+U, on the crystal as relaxed in that, with a U of 3.9 eV on Mn.", "The strongest bonds set the cubic forces' share, which says little of a loosely held atom.", "The carriers' medians are weighted by the heat that each mode carries, and that of the free path needn't be the product of the other two. These medians follow whichever modes still carry the heat, so more scattering can raise them.", "Branches are counted from the lowest at each wavevector.", "The phonons' mesh has 1,690 wavevectors, and a listed mode's share of the heat is that of all its equivalent wavevectors together. The modes nearest Γ also stand for the longer waves that the mesh misses, so their shares, and those of the lowest frequencies, depend on the mesh.", "Tunnelling between branches is in the conductivity, and is left out of the shares of the heat and of the medians.", "The grains' walls are taken to scatter every phonon. The values by axis within one grain have the bulk crystal's tunnelling.", "An element's sites are numbered in the order in which the structure lists them.", "The heat capacity and the diffusivity too are the vibrations' alone.", "Wavevectors q are in the reciprocal axes of the conventional cell.", "The remaining notes are on the crystal's structure and ground state.", "In our tests on oxides, the gap in r²SCAN with a U missed measured ones by 0.5 eV on average, and was about as often too wide as too narrow.", "r²SCAN+U can choose the wrong magnetic order, or give one to a crystal that really has none."], "values": {"conductivity_W_per_m_K": 10, "conductivity_by_axis_W_per_m_K": {"a": 12, "b": 12, "c": 7.7}, "isotopically_pure_conductivity_W_per_m_K": 11, "conductivity_in_100_nm_grains_W_per_m_K": 6.7, "conductivity_by_axis_within_one_100_nm_grain_W_per_m_K": {"a": 7.9, "b": 7.9, "c": 4.3}, "frequency_below_which_heat_is_carried_in_100_nm_grains_cm-1": {"50%": 113, "90%": 388}, "percent_of_heat_by_the_lowest_three_branches_in_100_nm_grains": 58, "lattice_thermal_diffusivity_mm2_per_s": 4.0, "isochoric_heat_capacity_MJ_per_m3_K": 2.62, "heat_carriers": {"median_free_path_nm": 45, "median_speed_km_per_s": 3.6, "median_lifetime_ps": 12, "percent_of_heat_capacity_that_carries_half_the_heat": 1.0}, "frequency_below_which_heat_is_carried_cm-1": {"50%": 84, "90%": 296}, "percent_of_heat_by_frequency_cm-1": {"0 to 50": 24, "50 to 100": 34, "100 to 150": 18, "150 to 200": 5, "200 to 250": 6, "250 to 300": 2, "300 to 350": 1, "350 to 400": 3, "400 to 450": 2, "over 450": 3}, "percent_of_heat_by_branch": {"1": 22, "2": 23, "3": 26, "4": 3, "5": 5, "6": 1, "7 to 21": 19}, "modes_that_carry_the_most_heat": [{"branch": 3, "at": "q = (1/13, 0, 1/5)", "equivalent_wavevectors": 8, "frequency_cm-1": 57, "speed_km_per_s": 6.5, "lifetime_ps": 40, "percent_of_heat": 5.7}, {"branch": 3, "at": "q = (1/13, 0, 0)", "equivalent_wavevectors": 4, "frequency_cm-1": 47, "speed_km_per_s": 6.8, "lifetime_ps": 42, "percent_of_heat": 4.1}, {"branch": 1, "at": "q = (1/13, 0, 0)", "equivalent_wavevectors": 4, "frequency_cm-1": 25, "speed_km_per_s": 3.7, "lifetime_ps": 88, "percent_of_heat": 2.6}, {"branch": 2, "at": "q = (1/13, 0, 1/5)", "equivalent_wavevectors": 8, "frequency_cm-1": 35, "speed_km_per_s": 4.0, "lifetime_ps": 41, "percent_of_heat": 2.2}, {"branch": 2, "at": "q = (1/13, 0, 0)", "equivalent_wavevectors": 4, "frequency_cm-1": 29, "speed_km_per_s": 4.2, "lifetime_ps": 56, "percent_of_heat": 2.1}, {"branch": 3, "at": "q = (1/13, 1/13, 1/5)", "equivalent_wavevectors": 8, "frequency_cm-1": 73, "speed_km_per_s": 6.3, "lifetime_ps": 16, "percent_of_heat": 1.9}, {"branch": 1, "at": "q = (0, 0, 1/5)", "equivalent_wavevectors": 2, "frequency_cm-1": 19, "speed_km_per_s": 3.5, "lifetime_ps": 190, "percent_of_heat": 1.8}, {"branch": 2, "at": "q = (0, 0, 1/5)", "equivalent_wavevectors": 2, "frequency_cm-1": 19, "speed_km_per_s": 3.5, "lifetime_ps": 190, "percent_of_heat": 1.8}], "heat_capacity_weighted_anharmonic_linewidth_percent_of_frequency": 1.8, "cubic_forces_at_classical_thermal_displacements_percent_of_harmonic": 14, "four_phonon_percent_of_heat_carrying_phonons_scattering": 6, "tunnelling_percent_of_conductivity": 2}, "structure": {"cell": {"a": 3.789, "c": 12.494}, "sites": [["Sr", "4e", 0, 0, 0.3557], ["Mn", "2a", 0, 0, 0], ["O", "4c", 0, 0.5, 0], ["O", "4e", 0, 0, 0.1554]], "relaxed_in": "r²SCAN+U (U = 1.7 eV on Mn)", "starting_structure": "a measured one from the Crystallography Open Database"}, "ground_state": {"method": "r²SCAN+U", "program": "dft", "energy_above_hull_meV_per_atom": 0, "magnetic_order": "antiferromagnetic"}, "notes_on_the_results": {"notes": ["The forces are those of the antiferromagnetic state that was calculated, at 0 K. Its spins then have less symmetry than the crystal, so the fit averages the force constants over their domains, and misses the harmonic forces by 1.3%. Heat that the spins carry is left out, and so is their scattering of phonons. That scattering would lower the lattice's part, above all where the spins are disordered. In our test at 300 K, MnF₂, MnO and MnTe, and NiO and Fe₂O₃ with a U, came out at 0.7 to 1.4 times their measured conductivities, but Cr₂O₃ at 3.4 times.", "The conductivity would be 6% higher without four-phonon scattering, and 1% lower in the relaxation-time approximation.", "Our own correction for the longest sound waves, which phono3py's mesh samples poorly, gives 11% of the conductivity.", "Tunnelling isn't calculated again for the mean values without four-phonon scattering, with one isotope of each element and in grains, but is held at 0.26 W/(m K).", "By the fitted force constants, the lowest optical mode at Γ is 132 cm⁻¹, moving the atoms mostly perpendicular to c, with 100% of its kinetic energy on Sr; and the lowest mode of the waves that double the cell, at the zone-boundary point q = (0, 0, 1), is 72 cm⁻¹, moving the atoms mostly perpendicular to c, with 58% of its kinetic energy on Sr, 21% on Mn and 21% on O (13% on O1).", "A separate calculation of its harmonic spectrum, by frozen waves, found no imaginary mode at its own wavevectors."]}, "run_times": {"this_property": ["Drawing of randomly displaced supercells: 2 s on 4 vCPUs (AMD EPYC).", "r²SCAN+U single point, 54 runs (spin-polarised): from 18 s (42 atoms, 12 k-points) to 53 s (70 atoms, 16 k-points) on 16 vCPUs (AMD EPYC), summing to 26 min.", "PBEsol+U single point, 3 runs (14 atoms, spin-polarised): from 9 s (75 k-points) to 25 s (256 k-points) on 4 vCPUs (AMD EPYC), summing to 54 s.", "PBEsol+U relaxation (14 atoms, 120 k-points, spin-polarised, 6 steps): 8 s on 16 vCPUs (AMD EPYC).", "PBEsol+U single point with band energies (14 atoms, 200 k-points, bands at 133 k-points, spin-polarised): 18 s on 16 vCPUs (AMD EPYC).", "PBEsol+U single point with band energies (14 atoms, 200 k-points, bands at 22 k-points, spin-polarised): 30 s on 4 vCPUs (AMD EPYC).", "PBEsol+U DFPT permittivity and Born charges with their ground state (14 atoms, 128 k-points, 256-point k-mesh for the field's response in a reduced basis, 1,152-point k-mesh for the sum of the electric susceptibility, spin-polarised): 3.4 min on 16 vCPUs (AMD EPYC).", "phono3py and FourPhonon, phonon Boltzmann transport with three-phonon scattering and randomly sampled four-phonon processes, after a fit of force constants to given forces (7 atoms, 1,690 three-phonon q-points): 3.4 min on 16 vCPUs (AMD EPYC).", "Together these used 9.0 vCPU-hours."]}}